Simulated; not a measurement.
{"formula": "La2Ir3CuSi4", "space_group": "P-4m2", "property": "optical response and colour of a metal", "method": {"name": "r²SCAN", "program": "dft", "known_error": "In our tests on 21 metals, its reflectance near 633 nm missed the measured one by 4 percentage points in the median, but by 19 to 28 in copper, TiN and AuAl₂, and in an earlier test by 38 in VN."}, "notes": ["The spectrum is that of independent particles, without local fields or spin–orbit coupling. The free electrons' damping isn't calculated, but taken as 0.1 eV. The transitions between bands are smeared by 0.1 eV, and their lifetimes, which would smooth peaks and dips, are left out.", "A reflectance is a flat surface's at normal incidence, and the colour is that of its mirror reflection in daylight. They and ε are means over polarisations. The film is free-standing and has that mean ε, and the sunlight is AM1.5G. The sphere is far smaller than the wavelength, and a value for a range is a mean over photon energy. The dip is the lowest clear local minimum from 390 to 750 nm, and its place is only rough.", "r²SCAN misplaces the f levels of La, so the transitions from or to them are unreliable.", "The lowest plasmon is taken as the first energy at which ε₁ rises through zero with an ε₂ under 2, or under 5 if that zero is sharp. The strongest peak of energy loss can lie far higher. Over 8 eV ε₁ often grazes zero, so the plasmon can be many eV wide, and another zero could have counted. Its energy hasn't been tested against measurement."], "structure": {"cell": {"a": 4.227, "c": 9.867}, "sites": [["La", "2g", 0, 0.5, 0.2534], ["Ir", "1a", 0, 0, 0], ["Ir", "2g", 0, 0.5, 0.6247], ["Cu", "1b", 0.5, 0.5, 0], ["Si", "1c", 0.5, 0.5, 0.5], ["Si", "1d", 0, 0, 0.5], ["Si", "2g", 0, 0.5, 0.8714]], "relaxed_in": "r²SCAN", "starting_structure": "a calculated one from the Alexandria database"}, "values": {"unscreened_plasma_energy_of_free_electrons_eV": 3.99, "least_unscreened_plasma_energy_over_polarisations_eV": 2.07, "polarisation_of_plasmon_and_onset": "across c", "lowest_plasmon_eV": 16.09, "interband_onset_eV": null, "reflectance_percent": {"450 nm": 37, "550 nm": 51, "633 nm": 55, "650 nm": 57}, "permittivity_at_633_nm": {"ε1": -5.2, "ε2": 12}, "dip_in_reflectance": {"wavelength_nm": 410, "reflectance_percent": 34}, "interband_ε2": {"0.5 eV": 69, "0.75 eV": 68, "1 eV": 36, "1.25 eV": 34, "1.5 eV": 21, "2 eV": 12, "3 eV": 8.3, "5 eV": 8.4}, "plasmonic_quality_−ε1/ε2_at_633_nm": 0.42, "colour_CIELAB": {"L*": 76, "a*": 1, "b*": 14, "C*": 14}, "sunlight_absorbed_by_an_opaque_piece_percent": 40, "daylight_through_a_10_nm_film_percent": 38, "width_of_hyperbolic_range_eV": 0.0, "absorption_of_a_small_sphere_in_water_um2_per_um3": {"400 to 700 nm": 23, "700 to 1350 nm": 5.3}, "mean_interband_ε2_from_800_to_2500_nm": 45}, "ground_state": {"method": "r²SCAN", "program": "dft", "energy_above_hull_meV_per_atom": 65, "magnetic_order": "none"}, "notes_on_the_results": {"notes": ["The free electrons' plasma energy is 3.99 eV (4.7 across c and 2.1 along c). The plasmon is given for light polarised across c, where the crystal conducts best. That polarisation's ε₁ first rises through zero at 2.44 eV, but with an ε₂ of 9.1 that is too damped to count as a plasmon. The lowest zero that is sharp, or has little loss, is the plasmon at 16.09 eV.", "For light polarised across c, the ε₂ of the transitions between bands is already over 1 at 0.3 eV, the lowest energy that is looked at, so no onset is given. A clear window, in which it stays under 1 just above the plasmon, is looked for only where the plasmon lies under 5 eV.", "At 633 nm, by axis, ε is −3.2 + 11i across c and −9.3 + 15i along c. Depending on the polarisation, it reflects 51% across c and 64% along c, a contrast of 13 points.", "Between 0.5 and 5 eV, a small sphere of it in water absorbs with its most prominent peak at 2.59 eV, where its cross-section for each volume is 29 μm² per μm³ and ε is −1.8 + 7.2i for the polarisation that absorbs most. By 5 eV that cross-section has risen further, to 42. The sphere's plasmon needs ε₁ near −3.5 and a small ε₂.", "From 6.81 eV to 7.78 eV, ε₁ is negative for one polarisation and positive for another, and that is the widest of several such stretches. But to count as hyperbolic it has to be larger in size than ε₂ in both, and no such range is 0.05 eV wide. Within that stretch it comes nearest at 7.64 eV, where ε is 0.82 + 7.3i across c and −0.69 + 6.0i along c."]}, "run_times": {"this_property": ["r²SCAN single point with independent-particle optics (10 atoms, 300 k-points, 75-point k-mesh for the optics, 149 bands, k·p interpolation between the k-points): 79 s on 4 vCPUs (AMD EPYC)."]}}